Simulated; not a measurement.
{"material": "amorphous Hf₆₆Al₃₄ oxide", "nominal_atomic_percent": {"Al": 12.01, "Hf": 23.32, "O": 64.66}, "how_its_cells_were_made": "The learned potential PET-MAD-S 1.6 cooled 6 melts of about 100 atoms (starting temperature 3900 to 4500 K) at 86 to 99 K/ps, with its pressure corrected to DFT's, to 45% of their starting temperature, and then to 300 K in a few ps. VASP, in r²SCAN+rVV10 without spin, then relaxed each glass's atoms and volume at 0 K. Springs kept the hot anions from pairing. So fast a quench leaves more disorder than a real glass has, and the composition may really crystallise or unmix.", "cell": "Number 6 of 6. One cell's values scatter about the glass's.", "atoms_in_the_cell": {"Al": 12, "Hf": 23, "O": 64}, "structure": {"method": "A learned potential's quench, last relaxed in r²SCAN+rVV10 by our DFT code.", "cubic_cell_side_angstrom": 10.614, "positions_angstrom": {"Al": [[4.02, 8.29, 4.14], [9.29, 7.91, 1.92], [3.09, 6.01, 5.42], [2.2, 5.18, 7.69], [6.87, 5.8, 9.02], [1.54, 4.26, 10.07], [10.59, 5.89, 5.18], [5.36, 4.72, 7.03], [5.96, 7.55, 6.29], [0.84, 6.35, 1.98], [9.02, 5.42, 10.58], [4.45, 3.55, 9.62]], "Hf": [[9.71, 3.97, 7.67], [7.91, 1.07, 8.11], [1.38, 1.09, 6.59], [1.02, 8.91, 4.41], [6.66, 4.11, 1.77], [6.41, 0.1, 4.46], [2.36, 0.83, 9.72], [1.98, 0.98, 2.82], [5.5, 9.14, 9.36], [4.75, 1.76, 1.4], [3.5, 4.93, 2.12], [10.08, 3.64, 2.77], [6.11, 7.46, 1.25], [10.05, 1.98, 0.23], [4.15, 2.98, 4.65], [7.78, 3.61, 5.08], [9.13, 8.92, 6.59], [9.31, 0.81, 4.27], [1.98, 8.55, 8.17], [2.99, 8.69, 1.27], [4.33, 10.54, 6.89], [10.17, 9.58, 9.79], [7.66, 0.24, 1.43]], "O": [[2.67, 9.57, 3.28], [3.14, 0.28, 1.1], [9.6, 3.96, 0.74], [0.5, 2.75, 6.97], [2.43, 9.66, 6.41], [0.62, 0.33, 0.29], [5.87, 3.97, 5.56], [1.57, 8.67, 10.27], [8.12, 4.33, 3.12], [5.46, 3.25, 3.13], [9.1, 9.25, 0.87], [9.26, 2.55, 9.01], [0.32, 10.61, 3.33], [1.41, 5.43, 6.05], [2.58, 6.83, 1.98], [2.38, 1.6, 4.79], [8.6, 0.65, 10.22], [4.91, 9.52, 5.07], [9.06, 1.65, 2.11], [7.25, 5.42, 0.3], [8.11, 0.17, 6.06], [9.99, 6.59, 0.86], [0.26, 7.96, 2.73], [5.33, 5.78, 2.09], [10.6, 8.27, 8.11], [3.05, 1.44, 7.61], [8.05, 2.81, 6.91], [1.61, 4.85, 1.1], [10.33, 7.64, 5.38], [5.75, 0.48, 2.63], [4.16, 1.86, 10.0], [7.52, 8.16, 5.84], [3.65, 4.59, 6.61], [6.69, 2.23, 0.91], [8.62, 9.76, 8.35], [10.54, 10.3, 5.71], [6.03, 0.44, 8.28], [7.45, 1.84, 4.3], [3.25, 4.78, 4.06], [8.63, 5.41, 8.86], [2.77, 6.86, 7.7], [1.31, 2.56, 10.0], [5.25, 8.7, 7.41], [9.86, 2.72, 4.52], [6.31, 6.15, 7.32], [6.57, 7.43, 9.69], [8.07, 10.07, 3.35], [0.8, 2.39, 2.03], [0.25, 5.4, 3.44], [4.63, 3.86, 0.73], [0.89, 0.1, 8.41], [4.73, 6.9, 5.19], [9.22, 4.98, 5.87], [6.35, 9.67, 0.49], [5.78, 4.23, 8.71], [4.32, 8.04, 0.0], [4.74, 8.33, 2.51], [3.3, 2.56, 2.63], [3.56, 9.88, 8.88], [3.05, 4.48, 9.19], [0.66, 4.96, 8.71], [7.7, 7.44, 2.33], [2.45, 7.49, 4.63], [5.07, 1.35, 5.56]]}}, "density": {"method": "The volume that VASP's r²SCAN+rVV10 gave after the learned potential's quench.", "known_error": "It was 4% from the measured density (root mean square) in 45 oxide glasses and dense films.", "g_per_cm3": 7.57}, "thermal_conductivity": {"method": "Calculated by the harmonic theory of Allen and Feldman, in r²SCAN+rVV10 without spin, by our plane-wave PAW DFT code. That relaxed the cell's atoms again at its volume, to 0.003 eV/Å, and found its force constants by perturbation theory, at 500 eV and Γ. They were interpolated to 4×4×4 wavevectors, with the long-ranged forces of the Born charges. A mode's diffusivity sums its couplings to the others by the heat flux, and we gave that sum's delta function a Gaussian's standard deviation of 1.3 meV, which is four spacings of the lower half of the modes. The modes have Bose–Einstein statistics, and the structure is frozen at every temperature. Anharmonicity, the long free paths of sound waves, any electrons' heat and a film's interfaces are left out.", "known_error": "It usually reads low, and it failed its check on films. For about 55 bulk oxide glasses at room temperature, it gave a median 0.8 of the measured value, and 0.65 to 1.1 for eight in ten. About a quarter of those were measured as diffusivities, which we multiplied by our own heat capacities. For 19 oxide and nitride films the median was 0.8 too, but that range was 0.5 to 1.6, and it predicted the changes between one laboratory's films no better than assuming none. In–Zn and In–Ga–Zn oxides read 0.45 to 0.75, and no oxide of Hf or Zr could be checked. Other temperatures are nearly unchecked, and the cold values can be much lower still, as Si₃N₄'s was at 100 K.", "at_300_k_w_per_m_k": 0.841, "along_x_y_and_z_at_300_k_w_per_m_k": [0.854, 0.738, 0.93], "by_temperature_w_per_m_k": {"100 K": 0.359, "150 K": 0.529, "200 K": 0.664, "250 K": 0.766, "300 K": 0.841, "400 K": 0.937, "500 K": 0.991, "600 K": 1.02}}, "dielectric_response": {"method": "Perturbation theory in r²SCAN+rVV10 by our DFT code, on a shifted 2×2×2 mesh, with the ions' part from the harmonic modes at Γ. One soft mode can dominate that part in a cell.", "known_error": "These weren't themselves checked against measurements. In 356 oxide cells both constants were a median 2% above those of a method in VASP, whose static constant erred by about 25% against measured oxides. That one was 1.6 to 1.8 times too high for five of nine films with much La or Zr, and only 0.4 to 0.6 of the four highest measured constants, those of Nb₂O₅, SrTa₂O₆, LaLuO₃ and a bismuth borate.", "electronic_dielectric_constant": 3.81, "static_dielectric_constant": 15.5, "mean_born_charges_e": {"Al": 3.01, "Hf": 4.72, "O": -2.26}}, "run_times": ["r²SCAN+rVV10 relaxation, perturbation theory with a field and Allen–Feldman sums in our DFT code (99 atoms): 754 s on 16 vCPUs (AMD EPYC)."]}